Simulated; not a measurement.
{"formula": "HfAgZn", "space_group": "P4/nmm", "property": "Bader charges", "method": {"name": "r²SCAN, with Bader's analysis of the density", "program": "our DFT code", "known_error": "In our tests on over 100 crystals, our DFT code's and VASP's mean charges of an element differed by 0.01 e in the median, and by about 0.3 e at most, in perchlorates, where our DFT code's match a calculation with all the electrons."}, "notes": ["A Bader charge is not an oxidation state: in a salt it's usually smaller, and in an alloy it also counts how the atoms share the space.", "Our own script averages the atoms' charges, and gives any maximum of the density on a bond between two like atoms of a non-metal or metalloid to those atoms.", "Electrons between the atoms, as in an electride, count as an atom's unless the density has a maximum there.", "The values leave out spin–orbit coupling."], "caution": "Some of these results are doubtful; see the notes after them.", "structure": {"origin_choice": 2, "cell": {"a": 3.156, "c": 10.69}, "sites": [["Hf", "2c", 0.25, 0.25, 0.0992], ["Ag", "2c", 0.25, 0.25, 0.4146], ["Zn", "2c", 0.25, 0.25, 0.7228]], "relaxed_in": "r²SCAN", "starting_structure": "a calculated one from the Alexandria database"}, "values": {"mean_charges_e": {"Hf": null, "Ag": -0.22, "Zn": -0.34}, "mean_basin_volumes_Å3": {"Hf": 18.5, "Ag": 17.9, "Zn": 16.3}, "electrons_outside_the_atoms_per_formula_unit": null}, "ground_state": {"method": "r²SCAN", "program": "our DFT code", "energy_above_hull_meV_per_atom": 76, "magnetic_order": "none"}, "notes_on_the_results": {"notes": ["The density has maxima away from the nuclei, whose 0.12 electrons per formula unit belong to no atom.", "Some are so faint that a small change of the density could remove them. Hf has +0.68 e with them and about +0.55 without, so its charge is not settled."]}, "run_times": {"this_property": ["Our DFT code, r²SCAN single point with Bader charges (6 atoms, 864 k-points): 26 s on 4 vCPUs (AMD EPYC)."]}}